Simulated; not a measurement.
{"formula": "AgPtF6", "space_group": "C2/c", "property": "orbital make-up of the electronic states", "method": {"name": "r²SCAN, with Löwdin's projections of the states", "program": "our DFT code", "known_error": "In our tests on 61 crystals, our DFT code and VASP agreed within 0.05 eV on a centre and 1 point on a share nine times in ten, but another choice of orbitals often changes a share by 10 to 60% of itself, and typically moves a centre by 0.1 eV, or by 0.3 for an early metal's d and 0.7 for a metal's p."}, "notes": ["Our DFT code projects the states on free atoms' orbitals, made orthogonal by Löwdin's method, and our own script averages over energy, so counts and shares are approximate.", "A shell's centre is the mean energy of the middle 80% of its filled states, over all its element's atoms, and its marks are the means around their 10% and 90% points. Its count includes its share of the bonds, so a formally empty shell has one too.", "What a shell has below the lowest energy that is counted, as in the 2s bands of N, O and F, is left out, so its count can be short.", "Energies are from the valence-band top, and states are counted down to −12 eV. A shell may have gaps between its marks, so its centre is a mean and needn't be a level. Weight in a distant band can pull a mark far out, and the centre too.", "The shares of the highest filled and the lowest empty state are means over any states that are degenerate with them. Those within 0.3 eV can differ, since a flatter band nearby can outweigh that state.", "The rest of the states lies in shells that aren't named, such as most elements' outer s, or in no orbital, as between the atoms. Most metals' empty p shells aren't projected on, so their neighbours' counts and shares take in part of that weight.", "These states are calculated without spin–orbit coupling, which would split Pt 5d.", "The remaining notes are on the crystal's structure and ground state.", "r²SCAN can choose the wrong magnetic order, or give one to a crystal that really has none."], "caution": "The crystal's structure or ground state is in some doubt; see the notes after the results.", "structure": {"cell": {"a": 4.937, "b": 8.84, "c": 9.95, "beta": 95.88}, "sites": [["Ag", "4e", 0, 0.3196, 0.25], ["Pt", "4a", 0, 0, 0], ["F", "8f", 0.1266, 0.1581, 0.8881], ["F", "8f", 0.1639, 0.1459, 0.3872], ["F", "8f", 0.1661, 0.4964, 0.88]], "relaxed_in": "r²SCAN", "starting_structure": "a calculated one from the Alexandria database"}, "values": {"filled_shells": {"Ag 4d": {"electrons_per_atom": 9.4, "centre_eV": -2.34, "lower_mark_eV": -4.8, "upper_mark_eV": -0.9}, "Pt 5d": {"electrons_per_atom": 7.3, "centre_eV": -3.69, "lower_mark_eV": -7.0, "upper_mark_eV": -0.3}, "F 2p": {"electrons_per_atom": 5.5, "centre_eV": -3.84, "lower_mark_eV": -6.4, "upper_mark_eV": -1.3}}, "shares_within_0.3_eV_of_the_valence_band_top_percent": {"F 2p": 47, "Pt 5d": 36, "Ag 4d": 16, "the rest": 2}, "shares_within_0.3_eV_of_the_conduction_band_bottom_percent": {"Ag 4d": 49, "F 2p": 34, "Pt 5d": 14, "the rest": 2}, "shares_of_the_highest_filled_state_percent": {"F 2p": 46, "Pt 5d": 34, "Ag 4d": 18, "the rest": 2}, "shares_of_the_lowest_empty_state_percent": {"Ag 4d": 68, "F 2p": 30, "the rest": 2}}, "ground_state": {"method": "r²SCAN", "program": "our DFT code", "energy_above_hull_meV_per_atom": 8, "magnetic_order": "antiferromagnetic", "kind_of_order_is_decided_in_this_method": false}, "notes_on_the_results": {"notes": ["The remaining notes are on the crystal's structure and ground state.", "The crystal's relaxation began in space group P-31c with 16 atoms in the primitive cell, and didn't keep that symmetry.", "The crystal lies 8 meV per atom above another structure of this formula, one built by analogy with a form of CuPtF₆, in space group P-1.", "The magnetic order is undecided, since the states that were compared may fill their orbitals differently.", "Against the structure on which the magnetic orders were first compared, the lowest one's relaxation strains the crystal by up to 6.1% and shifts atoms by up to 0.16 Å.", "The ground state's band edges weren't searched for again with spin–orbit coupling, so its gap with that may be too wide.", "Without a U, the gap in r²SCAN of a compound with moments on an open d shell can be several times too narrow."]}, "run_times": {"this_property": ["Our DFT code, r²SCAN single point with density of states (32 atoms, 72 k-points, 462-point k-mesh for the density of states, spin-polarised): 94 s on 16 vCPUs (AMD EPYC)."]}}